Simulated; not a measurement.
{"formula": "WSe2", "space_group": "R3m", "property": "point defect", "of": {"defect": "W on Se's site", "site": ["Se", "3a", 0, 0, 0.4177]}, "method": {"name": "HSE06 supercell at one k-point, with the atoms held where r²SCAN+rVV10 left them after a search in PBEsol, and corrected for its size", "program": "VASP 6.6.1, with our DFT code for the band gap and the permittivities, our DFT code for the step to the valence-band top, and pydefect 0.10.1 for the correction", "known_error": "This sort of defect wasn't checked systematically, but donors' levels deeper than 0.1 eV were 0.3 eV from measured ones on average, and anion vacancies' 0.5 eV. Any check of this hybrid's levels against measurement, here or in the notes, used r²SCAN's step from the supercell's highest filled level to the valence-band top. None was repeated with the hybrid's own step, which is used here. That step is calculated in our DFT code, and is taken to be the same in VASP."}, "notes": ["Charges from +2 to −2 were calculated, in a supercell of 48 atoms whose images lie 10.1 Å apart. There, at one mean-value k-point, away from Γ, VASP relaxed 25 defect structures with PBEsol, and then, with r²SCAN+rVV10, the best at each charge that the defect held. A relaxation stops, often at its first step in the second functional, once it is predicted to gain under 4 meV more in the first or 8 meV in the second, and that gain is counted. One that runs out of steps may have up to 50 meV left. The size correction (after Kumagai and Oba) uses a static permittivity of 6.3 to 14.6 by axis. Of two sites it is on the one that is lowest at a charge of 0, by 0.01 eV in PBEsol. Its other charges were started only there, and on another site its levels may differ.", "Each charge's spin was chosen at a k-point that splits degenerate levels, and in PBEsol unless another came close there, so a higher one may be the true one. An electron that might trap itself beside it wasn't sought. Only the nearest neighbours are listed, so longer bonds may be left out.", "The remaining notes are on the crystal's structure and ground state.", "The gap in r²SCAN+rVV10 is typically 20 to 30% too narrow, by our tests.", "With spin–orbit coupling a gap in r²SCAN+rVV10 is usually too narrow, so it needn't be nearer the real one than the gap without."], "caution": "Some of these results are doubtful; see the notes after them.", "structure": {"cell": {"a": 3.302, "c": 19.741}, "sites": [["W", "3a", 0, 0, 0], ["Se", "3a", 0, 0, 0.2491], ["Se", "3a", 0, 0, 0.4177]], "relaxed_in": "r²SCAN+rVV10", "starting_structure": "a calculated one from the Alexandria database"}, "values": {"host_band_gap_eV": 1.54, "stable_charges": null, "transition_levels": [{"charges": "+2/+1", "above_valence_band_eV": 0.15, "below_conduction_band_eV": 1.39}, {"charges": "+1/0", "above_valence_band_eV": 0.68, "below_conduction_band_eV": 0.86}, {"charges": "0/-1", "above_valence_band_eV": 1.04, "below_conduction_band_eV": 0.5}, {"charges": "-1/-2", "above_valence_band_eV": null, "below_conduction_band_eV": null}]}, "ground_state": {"method": "r²SCAN+rVV10", "program": "our DFT code", "energy_above_hull_meV_per_atom": 0, "magnetic_order": "none"}, "notes_on_the_results": {"notes": ["VASP then ran HSE06 on five of the defect's structures and on the perfect cell, with the atoms held. Those are the states that were stable in r²SCAN or might become so, with any other spin that lay lowest in PBEsol but that neither of the two could hold, and the hybrid hasn't tested any other charge. The valence-band top is the perfect cell's highest level, moved by HSE06's own step from its k-point to the true top, and the gap of 1.5 eV is HSE06's by our DFT code. These values leave out spin–orbit coupling, which narrows the ground state's gap by 0.15 eV. The step from the perfect cell's highest filled level to the valence-band top is 0.49 eV, by two HSE06 runs in our DFT code on r²SCAN+rVV10's structures: the perfect supercell at its one k-point, and the crystal's own cell on a k-mesh. Having only one k-point shifts that level, usually downwards through the exact exchange, and counting the step from it cancels that error.", "A carrier is widely spread in the hybrid. In so small a cell its exchange with itself and the size correction then make its level too deep, so that isn't settled.", "As the Fermi level rises through the gap, the defect's charge seems to go from +2 to +1, then 0, then −1, then −2. (+2/+1) lies 0.15 eV above the valence-band top and 1.39 eV below the conduction-band bottom. (+1/0) lies 0.68 eV above the valence-band top and 0.86 eV below the conduction-band bottom. (0/−1) lies 1.04 eV above the valence-band top and 0.50 eV below the conduction-band bottom. (−1/−2) isn't settled, and came out 1.46 eV above the valence-band top and 0.08 eV below the conduction-band bottom.", "Counting from the valence-band top, the study from r²SCAN+rVV10's energies, in the same gap, has (+2/+1) at 0.14 eV; (+1/0) at 0.65 eV; (0/−1) at 1.03 eV.", "At a charge of 0, with two unpaired electrons and 53% of the atoms' spin on one W, it has 3 W at 2.53 to 2.57 Å, where Se had 3 W at 2.53 Å. At a charge of −1, with three unpaired electrons and 50% of the atoms' spin on one W, it has 3 W at 2.60 Å, where Se had 3 W at 2.53 Å. At a charge of +1, with one unpaired electron and 52% of the atoms' spin on one W, it has 3 W at 2.50 to 2.54 Å, where Se had 3 W at 2.53 Å. At a charge of −2, with two unpaired electrons and 59% of the atoms' spin on two W, it has 3 W at 2.41 to 2.75 Å and 2 Se at 2.69 Å, where Se had 3 W at 2.53 Å, and lies 0.8 Å off the site. At a charge of +2, it has 3 W at 2.48 Å, where Se had 3 W at 2.53 Å.", "At a charge of −2 a carrier has a wide orbital, which in so small a cell gains up to 0.13 eV too much by exchange with itself, so it may be bound that much less.", "Where W has a partly filled d or f shell, its levels are less sure, since its structures and spins come from semilocal functionals, and a hybrid too can misplace such a shell. That near the valence-band top, and at so high a charge, (+2/+1) may not lie in the gap at all, given the error of the correction for the cell's size. That near the conduction-band bottom, and at so high a charge, (−1/−2) may not lie in the gap at all, given the error of the correction for the cell's size.", "In r²SCAN another spin lay about as low at a charge of 0 and −1. The hybrid may not have been run with that spin, so such a charge may be more stable than it seems here."]}, "run_times": {"this_property": ["Our DFT code, r²SCAN single point, 2 runs (3 atoms): 5 s (196 k-points) and 8 s (722 k-points) on 4 vCPUs (AMD EPYC).", "Our DFT code, r²SCAN single point with band energies, 4 runs (3 atoms): from 5 s (196 k-points, bands at 26 k-points) to 8 s (196 k-points, bands at 112 k-points) on 4 vCPUs (AMD EPYC), summing to 24 s.", "Our DFT code, HSE06 single point with band energies (3 atoms, 256 k-points, bands at 4 k-points): 21 s on 16 vCPUs (AMD EPYC).", "Our DFT code, r²SCAN DFPT Γ-point phonons, permittivity and Born charges with their ground state (3 atoms, 256 k-points, further k-points of its own for the field's response): 15 s on 4 vCPUs (AMD EPYC).", "pydefect, finite-size charge corrections, 28 runs: 2 to 4 s each on 4 vCPUs, summing to 67 s.", "Our DFT code, HSE06 single point of the perfect supercell for the step to the valence-band top (48 atoms, 1 k-point): 32 s on 16 vCPUs (Intel Xeon).", "Our DFT code, HSE06 single point with band edges for the step to the valence-band top (3 atoms, 324 k-points): 14 s on 16 vCPUs (Intel Xeon).", "Its runs, timed or not, include those on the perfect crystal, and the semilocal search for the defect's structures."]}}